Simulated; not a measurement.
{"formula": "P2TeS6", "space_group": "R3", "property": "one free layer's structure and bands, and the energy to peel it off the crystal", "method": {"name": "r²SCAN+rVV10, with HSE06 for the gap that is marked so", "program": "dft", "known_error": "In our tests its exfoliation energies lay within the wide scatter of measurements for three crystals and 35% under the one measurement for a fourth, the gaps of 11 monolayers were on average a fifth narrower than tunnelling spectra give on a substrate (which itself narrows them), and the ionisation energies of three dichalcogenides were within 0.15 eV of the usual values on a substrate, so that with the narrow gaps their affinities came out 0.4 to 0.6 eV too large, while wide-gap BN's ionisation energy was 1.5 eV too small. Those tests were all without HSE06."}, "notes": ["Here k is in the reciprocal vectors of the layer's cell.", "The layer's other figures leave out spin–orbit coupling.", "The shortest contact between the crystal's layers is S–S.", "The layer was relaxed with about 14 Å of vacuum between its images, keeping its symmetry, and wasn't tested for distortions or unstable vibrations. Its cell is converged to about 0.3% by its stress, with any steps made between relaxations in fixed cells.", "The space group and the ground state are the bulk crystal's, as are the sizes of the errors in the later notes, though their warnings about the method hold for the layer too.", "The remaining notes are on the crystal's structure and ground state.", "The gap in r²SCAN+rVV10 is typically 20 to 30% too narrow, by our tests.", "With spin–orbit coupling a gap in r²SCAN+rVV10 is usually too narrow, so it needn't be nearer the real one than the gap without."], "caution": "Some of these results are doubtful; see the notes after them.", "structure": {"free_layer": {"layer_group_in_its_standard_setting": "p312", "cell": {"a": 6.151, "b": 6.151, "gamma": 120.0}, "columns": ["element", "x", "y", "height_Å"], "atoms": [["P", 0.0, 0.0, -1.108], ["P", 0.0, 0.0, 1.108], ["Te", 0.3333, 0.6667, 0.0], ["S", 0.3165, 0.0011, -1.681], ["S", 0.6846, 0.6835, -1.681], ["S", 0.9989, 0.3154, -1.681], ["S", 0.3165, 0.3154, 1.681], ["S", 0.6846, 0.0011, 1.681], ["S", 0.9989, 0.6835, 1.681]], "relaxed_in": "r²SCAN+rVV10"}, "bulk_crystal": {"cell": {"a": 6.141, "c": 19.541}, "sites": [["P", "3a", 0, 0, 0], ["P", "3a", 0, 0, 0.1136], ["Te", "3a", 0, 0, 0.3896], ["S", "9b", 0, 0.6828, 0.1427], ["S", "9b", -0.0084, 0.3126, 0.9712]], "relaxed_in": "r²SCAN+rVV10", "starting_structure": "a guess, made by putting other elements into another crystal's structure, and relaxing or resizing it with learned potentials"}}, "values": {"exfoliation_energy_meV_per_Å2": 15.0, "exfoliation_energy_meV_per_atom": 55, "layer_band_gap_eV": 1.89, "layer_gap_is_direct": false, "layer_least_direct_gap_eV": 2.08, "layer_valence_top_at": "a point near k = (0.19, 0.03)", "layer_conduction_bottom_at": "K", "layer_band_gap_hse06_eV": 2.3, "layer_band_gap_with_spin_orbit_eV": 1.71, "layer_ionisation_energy_eV": 6.4, "layer_electron_affinity_eV": 4.51, "layer_magnetic_order": "none", "layer_thickness_between_outermost_nuclei_Å": 3.36, "layer_strain_when_freed_percent": 0.2, "layer_spacing_in_the_crystal_Å": 6.51, "shortest_contact_between_layers_Å": 3.74}, "ground_state": {"method": "r²SCAN+rVV10", "program": "dft", "energy_above_hull_meV_per_atom": 0, "magnetic_order": "none"}, "notes_on_the_results": {"notes": ["Where the edges lie is less sure than the gap, since other valleys may come close.", "In HSE06, by the DFT code, at the same positions and without spin–orbit coupling, the layer's gap is 2.30 eV, indirect by 0.21 eV. The crystal's gap in HSE06 is 1.99 eV.", "In the DFT code's r²SCAN+rVV10, the layer's gap is 1.71 eV with spin–orbit coupling and 1.89 eV without."]}, "run_times": {"this_property": ["r²SCAN+rVV10 single point, 9 runs (9 atoms): from 8 s to 18 s (both of those: 80 k-points) on 4 vCPUs (AMD EPYC), summing to 1.7 min.", "r²SCAN+rVV10 relaxation in a fixed cell, 3 runs (9 atoms, 16 k-points, cell with vacuum): from 14 s (5 steps) to 27 s (7 steps) on 4 vCPUs (AMD EPYC), summing to 61 s.", "r²SCAN+rVV10 single point with band energies, 2 runs (9 atoms, 16 k-points, bands at 18 k-points, cell with vacuum): 19 s each on 4 vCPUs (AMD EPYC).", "r²SCAN+rVV10 single point with band energies, 2 runs (9 atoms, 16 k-points, bands at 52 k-points, cell with vacuum): 12 to 15 s each on 16 vCPUs (AMD EPYC).", "HSE06 single point with band energies (9 atoms, 32 k-points, bands at 5 k-points, cell with vacuum): 33 s on 32 vCPUs (AMD EPYC).", "HSE06 single point with band energies (9 atoms, 4×4×4 k-mesh, bands at 3 k-points): 25 s on 16 vCPUs (AMD EPYC).", "r²SCAN+rVV10+SOC single point with band energies, 2 runs (9 atoms, 12 k-points, cell with vacuum): 12 s (bands at 13 k-points) and 17 s (with a search for the band edges over many further k-points) on 16 vCPUs (AMD EPYC).", "Together these used 53 vCPU-minutes."]}}